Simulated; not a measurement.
{"material": "amorphous Si₆₁Al₃₉ oxide", "nominal_atomic_percent": {"Al": 13.9, "O": 64.35, "Si": 21.75}, "how_its_cells_were_made": "The learned potential PET-MAD-S 1.6 cooled 6 melts of about 101 atoms (starting temperature 3800 to 4500 K) at 83 to 99 K/ps, with its pressure corrected to DFT's, to 45% of their starting temperature, and then to 300 K in a few ps. VASP, in r²SCAN+rVV10 without spin, then relaxed each glass's atoms and volume at 0 K. Springs kept the hot anions from pairing. So fast a quench leaves more disorder than a real glass has, and the composition may really crystallise or unmix.", "cell": "Number 1 of 6. One cell's values scatter about the glass's.", "atoms_in_the_cell": {"Al": 14, "O": 65, "Si": 22}, "structure": {"method": "A learned potential's quench, last relaxed in r²SCAN+rVV10 by our DFT code.", "cubic_cell_side_angstrom": 11.103, "positions_angstrom": {"Al": [[3.36, 2.43, 5.46], [9.55, 8.86, 7.84], [7.87, 1.41, 8.77], [6.75, 7.3, 7.14], [1.66, 3.71, 3.74], [7.29, 4.99, 1.5], [6.34, 9.94, 9.85], [0.91, 5.2, 1.68], [0.7, 0.71, 4.2], [7.03, 9.29, 2.89], [1.03, 6.84, 3.86], [7.24, 10.45, 6.93], [1.87, 7.2, 0.39], [9.36, 10.85, 10.58]], "O": [[0.41, 7.74, 10.66], [4.85, 10.1, 10.66], [6.42, 6.15, 0.47], [10.77, 3.05, 0.28], [3.79, 5.4, 6.85], [3.36, 5.5, 9.32], [10.59, 10.61, 3.21], [10.99, 8.09, 4.27], [1.59, 3.34, 9.2], [8.27, 4.04, 0.42], [5.74, 6.47, 8.28], [0.62, 5.09, 3.56], [10.6, 10.03, 7.17], [8.86, 7.17, 11.1], [7.37, 3.65, 7.1], [0.87, 5.63, 8.37], [2.09, 6.61, 5.21], [6.37, 10.71, 5.53], [6.57, 1.95, 4.41], [9.85, 4.75, 9.56], [3.1, 4.17, 4.67], [9.09, 0.1, 1.14], [11.07, 1.6, 7.82], [7.56, 6.14, 6.16], [2.14, 0.82, 9.01], [4.91, 2.78, 6.16], [10.53, 0.94, 5.38], [4.2, 0.7, 4.56], [8.2, 6.24, 2.4], [8.74, 1.83, 3.12], [6.31, 1.58, 8.11], [10.03, 8.25, 1.94], [8.54, 9.39, 3.78], [8.42, 3.9, 4.77], [9.9, 7.14, 8.53], [6.84, 3.8, 2.65], [3.68, 8.8, 8.7], [2.21, 9.98, 10.67], [7.11, 8.74, 1.23], [6.32, 8.09, 3.89], [5.87, 10.07, 8.07], [8.98, 2.27, 9.7], [3.9, 9.05, 4.28], [8.63, 0.51, 7.33], [0.05, 1.6, 2.43], [7.93, 8.77, 7.18], [9.54, 9.24, 9.65], [1.61, 5.41, 11.04], [9.72, 4.95, 6.9], [6.86, 8.28, 9.84], [5.19, 3.9, 8.52], [2.35, 2.32, 6.86], [11.0, 0.17, 10.32], [4.55, 6.4, 4.56], [1.84, 2.09, 4.31], [7.73, 11.06, 9.83], [3.57, 10.26, 6.55], [5.25, 8.22, 6.39], [6.17, 10.82, 2.95], [1.65, 3.55, 1.92], [1.82, 10.56, 4.54], [1.64, 6.83, 2.12], [3.41, 7.82, 0.02], [1.82, 1.34, 0.48], [10.44, 5.63, 1.23]], "Si": [[5.0, 7.94, 4.68], [9.69, 0.74, 2.45], [9.44, 6.78, 1.6], [4.59, 5.37, 8.27], [7.06, 7.56, 0.15], [1.52, 2.06, 8.16], [9.42, 3.54, 10.58], [0.8, 2.35, 1.17], [3.35, 5.66, 5.35], [1.48, 0.27, 10.37], [10.3, 0.5, 6.89], [8.23, 4.68, 6.18], [10.37, 5.49, 8.26], [5.89, 0.51, 4.29], [5.89, 2.96, 7.4], [10.06, 7.78, 10.13], [3.59, 9.19, 10.32], [3.32, 10.41, 4.94], [10.03, 9.03, 3.39], [1.88, 4.92, 9.48], [4.52, 9.35, 7.45], [7.64, 2.92, 3.7]]}}, "density": {"method": "The volume that VASP's r²SCAN+rVV10 gave after the learned potential's quench.", "known_error": "It was 4% from the measured density (root mean square) in 45 oxide glasses and dense films.", "g_per_cm3": 2.47}, "thermal_conductivity": {"method": "Calculated by the harmonic theory of Allen and Feldman, in r²SCAN+rVV10 without spin, by our plane-wave PAW DFT code. That relaxed the cell's atoms again at its volume, to 0.003 eV/Å, and found its force constants by perturbation theory, at 500 eV and Γ. They were interpolated to 4×4×4 wavevectors, with the long-ranged forces of the Born charges. A mode's diffusivity sums its couplings to the others by the heat flux, and we gave that sum's delta function a Gaussian's standard deviation of 1.5 meV, which is four spacings of the lower half of the modes. The modes have Bose–Einstein statistics, and the structure is frozen at every temperature. Anharmonicity, the long free paths of sound waves, any electrons' heat and a film's interfaces are left out.", "known_error": "It usually reads low, and it failed its check on films. For about 55 bulk oxide glasses at room temperature, it gave a median 0.8 of the measured value, and 0.65 to 1.1 for eight in ten. About a quarter of those were measured as diffusivities, which we multiplied by our own heat capacities. For 19 oxide and nitride films the median was 0.8 too, but that range was 0.5 to 1.6, and it predicted the changes between one laboratory's films no better than assuming none. In–Zn and In–Ga–Zn oxides read 0.45 to 0.75, and no oxide of Hf or Zr could be checked. Other temperatures are nearly unchecked, and the cold values can be much lower still, as Si₃N₄'s was at 100 K.", "at_300_k_w_per_m_k": 0.954, "along_x_y_and_z_at_300_k_w_per_m_k": [0.945, 1.03, 0.883], "by_temperature_w_per_m_k": {"100 K": 0.439, "150 K": 0.635, "200 K": 0.776, "250 K": 0.878, "300 K": 0.954, "400 K": 1.06, "500 K": 1.12, "600 K": 1.16}}, "dielectric_response": {"method": "Perturbation theory in r²SCAN+rVV10 by our DFT code, on a shifted 2×2×2 mesh, with the ions' part from the harmonic modes at Γ. One soft mode can dominate that part in a cell.", "known_error": "These weren't themselves checked against measurements. In 356 oxide cells both constants were a median 2% above those of a method in VASP, whose static constant erred by about 25% against measured oxides. That one was 1.6 to 1.8 times too high for five of nine films with much La or Zr, and only 0.4 to 0.6 of the four highest measured constants, those of Nb₂O₅, SrTa₂O₆, LaLuO₃ and a bismuth borate.", "electronic_dielectric_constant": 2.33, "static_dielectric_constant": 5.31, "mean_born_charges_e": {"Al": 2.71, "O": -1.65, "Si": 3.15}}, "run_times": ["r²SCAN+rVV10 relaxation, perturbation theory with a field and Allen–Feldman sums in our DFT code (101 atoms): 424 s on 16 vCPUs (AMD EPYC)."]}